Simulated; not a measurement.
{"material": "amorphous Zr₆₇B₂₂Nb₁₁", "nominal_atomic_percent": {"B": 22.0, "Nb": 11.0, "Zr": 67.0}, "how_its_cells_were_made": "The learned potential PET-MAD-S 1.6 cooled 6 melts of about 100 atoms (starting temperature 3900 to 4400 K) at 110 to 120 K/ps, with its pressure corrected to DFT's, to 45% of their starting temperature, and then to 300 K in a few ps. VASP, in r²SCAN at one k-point, without spin, then relaxed each glass's atoms and volume at 0 K. So fast a quench leaves more disorder than a real glass has, and the composition may really crystallise or unmix.", "cell": "Number 6 of 6. One cell's values scatter about the glass's.", "atoms_in_the_cell": {"B": 23, "Nb": 11, "Zr": 69}, "structure": {"method": "A learned potential's quench, relaxed in r²SCAN by VASP.", "cubic_cell_side_angstrom": 12.469, "positions_angstrom": {"B": [[10.24, 1.29, 3.5], [3.44, 5.76, 11.84], [0.24, 4.98, 2.61], [7.01, 1.3, 9.07], [3.15, 11.11, 8.07], [0.73, 1.13, 8.65], [4.96, 8.59, 4.63], [11.89, 7.19, 4.58], [0.72, 6.42, 3.6], [11.17, 6.85, 6.11], [8.8, 7.66, 2.84], [1.03, 9.72, 10.64], [12.06, 12.32, 8.97], [5.45, 0.82, 8.55], [10.47, 2.67, 0.04], [10.16, 0.8, 5.2], [8.79, 6.08, 2.19], [0.5, 11.28, 1.82], [4.21, 10.96, 0.2], [4.48, 11.86, 8.82], [10.28, 1.1, 11.8], [9.88, 9.61, 12.32], [4.34, 2.9, 5.11]], "Nb": [[7.86, 9.76, 2.17], [8.45, 3.06, 8.5], [11.89, 4.85, 4.79], [1.69, 11.76, 9.89], [4.29, 7.71, 0.23], [11.81, 9.94, 9.0], [6.77, 11.34, 9.31], [3.34, 3.38, 11.8], [1.91, 7.56, 11.02], [10.57, 11.48, 6.82], [9.57, 7.72, 7.57]], "Zr": [[10.0, 8.96, 4.57], [5.2, 0.38, 11.03], [8.94, 5.89, 9.87], [12.03, 4.74, 12.47], [12.2, 2.11, 4.45], [6.08, 5.59, 11.8], [3.08, 1.6, 8.84], [4.28, 9.8, 2.35], [3.96, 2.08, 2.77], [1.07, 11.83, 6.96], [4.1, 6.74, 9.58], [5.72, 2.71, 0.38], [12.03, 6.75, 8.69], [10.46, 3.8, 2.52], [11.93, 11.7, 4.22], [5.94, 2.68, 6.95], [0.72, 3.53, 7.53], [5.08, 9.66, 7.39], [2.3, 12.11, 3.35], [3.51, 4.31, 7.25], [6.78, 8.13, 9.29], [11.66, 0.84, 1.47], [1.42, 2.92, 1.72], [8.18, 10.14, 7.16], [4.51, 0.04, 6.36], [1.73, 9.64, 0.49], [1.37, 6.53, 6.18], [4.27, 5.01, 1.69], [7.93, 0.52, 6.78], [1.68, 4.83, 10.13], [2.39, 4.5, 4.21], [6.11, 10.68, 4.54], [6.31, 9.73, 12.06], [10.77, 3.42, 10.06], [10.85, 10.08, 1.85], [1.67, 6.34, 1.15], [5.96, 12.17, 1.56], [10.3, 4.76, 7.24], [2.97, 9.88, 5.42], [8.84, 2.86, 5.04], [0.71, 8.99, 3.43], [6.31, 1.56, 4.16], [9.14, 5.96, 4.61], [8.67, 1.67, 1.63], [12.25, 9.06, 6.4], [2.04, 8.92, 8.35], [9.06, 4.73, 0.13], [3.17, 7.34, 3.55], [11.11, 6.86, 2.22], [8.61, 11.68, 12.3], [11.13, 1.63, 7.32], [11.69, 11.3, 11.61], [3.88, 10.0, 10.43], [4.45, 6.9, 6.32], [2.34, 1.81, 5.67], [5.51, 3.38, 9.73], [7.22, 7.94, 5.57], [7.0, 5.57, 7.56], [5.78, 4.78, 4.68], [9.55, 0.16, 9.49], [2.41, 0.23, 0.3], [11.57, 8.0, 11.6], [7.25, 4.17, 2.45], [8.06, 2.18, 11.17], [0.21, 1.77, 10.97], [8.8, 11.88, 3.8], [9.23, 9.53, 10.04], [8.51, 7.68, 0.28], [6.34, 7.29, 2.66]]}}, "density": {"method": "The volume that VASP's r²SCAN gave after the learned potential's quench.", "known_error": "Against 31 measured amorphous metals it was 3% high on average, and its root-mean-square error in a change was 9%.", "g_per_cm3": 6.48}, "resistivity": {"method": "Calculated by the Kubo–Greenwood formula, in r²SCAN without spin, by our plane-wave PAW DFT code, at 500 eV on a shifted 3×3×3 mesh. The formula's delta function is broadened to a half-width of 0.1 eV at 1/e of its height. The conductivity is averaged over the axes. The structure is VASP's relaxed one, with no thermal motion, so the temperature enters only by the Fermi function. Spin–orbit coupling, localisation beyond the cell, and a real sample's impurities, voids and surfaces are left out.", "known_error": "It narrowly missed our bar on 93 measured amorphous metals with under 40% of Mn, Fe and Co. It was about 10% low on average, and the root-mean-square error of the logarithm was 26% (32% among films), against 53% for one constant. By a split made afterwards, the 71 that are based on transition metals give 21% against 28%, with 83% of clearly different pairs in the right order, where our bar is 85%. All ten that measure over 300 µΩ cm came out at 0.4 to 0.7 of that. Only one of the 93 held nitrogen, and none was a boride or phosphide of an early transition metal.", "at_300_k_microohm_cm": 171.0, "at_other_broadenings_microohm_cm": {"0.05 eV": 170.0, "0.2 eV": 167.0, "0.4 eV": 157.0}, "notes_on_the_results": {"cautions": ["Among the checked alloys that were calculated at 100 to 200 µΩ cm, one constant did as well as this method (22%), so a small difference from another such alloy may not be real."]}}, "density_of_states": {"method": "Our sums over the same levels, in r²SCAN without spin, by our plane-wave PAW DFT code, each broadened by exp(−x²/s²) with s = 0.15 eV, and counting both spins.", "known_error": "It wasn't checked against measurements. A measured Sommerfeld coefficient is larger than the bare one, by the electrons' coupling to vibrations and spins.", "at_the_fermi_level_per_ev_and_atom": 0.84}, "run_times": ["r²SCAN ground state and Kubo–Greenwood sums in our DFT code (103 atoms): 283 s on 16 vCPUs (AMD EPYC)."]}